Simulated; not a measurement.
{"formula": "Na2TlCrBr6", "space_group": "R3", "property": "electric field gradients and quadrupole couplings", "method": {"name": "r²SCAN+U+rVV10 (U = 1 eV on Cr)", "program": "dft", "known_error": "In our tests on 74 crystals, none a known magnet or with a U, 83 quadrupole couplings lay typically 10% from the measured ones, but small ones can be far off, and in four salts with nearly degenerate d orbitals Fe's Mössbauer splittings were mostly 1.6 to 3 times too large."}, "notes": ["The gradients are for atoms at rest. Vzz is the tensor's principal value of largest size. A coupling is the size of eQVzz/h, for the isotope's tabulated quadrupole moment Q (Stone, IAEA, INDC(NDS)-0833, 2021). A site's number counts its element's sites in the structure's order.", "Spin–orbit coupling is left out, which can move the gradients at and beside Tl. In our tests it moved some heavy elements' by next to nothing, and Bi's in Bi₂Se₃ by over half.", "We haven't compared a gradient at Tl with measurement, so the known error doesn't cover it.", "The gradients are those of the magnetic state, whose order, uneven filling of the orbitals or slight distortion can give a site a gradient or an asymmetry that the structure's symmetry forbids. Where it makes a site's atoms differ, the largest is given. An NQR line leaves out the hyperfine field of that order, which would split it.", "The remaining notes are on the crystal's structure and ground state.", "In our tests on five chlorides and bromides, the gap in r²SCAN with a U was up to 1.5 eV too narrow.", "r²SCAN+U+rVV10 can choose the wrong magnetic order, or give one to a crystal that really has none."], "caution": "The crystal's structure or ground state is in some doubt; see the notes after the results.", "structure": {"cell": {"a": 7.2, "c": 19.744}, "sites": [["Na", "3a", 0, 0, 0], ["Na", "3a", 0, 0, 0.4779], ["Tl", "3a", 0, 0, 0.1853], ["Cr", "3a", 0, 0, 0.6685], ["Br", "9b", -0.0025, 0.2896, 0.7411], ["Br", "9b", 0.0325, 0.7368, 0.5912]], "relaxed_in": "r²SCAN+U+rVV10 (U = 1 eV on Cr)", "starting_structure": "a calculated one from the Alexandria database"}, "values": {"sites": {"Na1": {"Vzz_1e21_V_per_m2": 0.38, "asymmetry": 0.0, "isotope": "23Na", "quadrupole_coupling_size_MHz": 0.958, "highest_NQR_line_MHz": 0.479}, "Na2": {"Vzz_1e21_V_per_m2": -0.139, "asymmetry": 0.0, "isotope": "23Na", "quadrupole_coupling_size_MHz": 0.348, "highest_NQR_line_MHz": 0.174}, "Tl": {"Vzz_1e21_V_per_m2": 1.96, "asymmetry": 0.0}, "Cr": {"Vzz_1e21_V_per_m2": -0.059, "asymmetry": 0.0, "isotope": "53Cr", "quadrupole_coupling_size_MHz": 0.215, "highest_NQR_line_MHz": 0.108}, "Br1": {"Vzz_1e21_V_per_m2": 26.6, "asymmetry": 0.29, "Vzz_axis": "towards a neighbouring Cr", "isotope": "79Br", "quadrupole_coupling_size_MHz": 199, "highest_NQR_line_MHz": 101}, "Br2": {"Vzz_1e21_V_per_m2": 24.7, "asymmetry": 0.21, "Vzz_axis": "towards a neighbouring Cr", "isotope": "79Br", "quadrupole_coupling_size_MHz": 185, "highest_NQR_line_MHz": 92.9}}}, "ground_state": {"method": "r²SCAN+U+rVV10", "program": "dft", "energy_above_hull_meV_per_atom": 63, "magnetic_order": "ferromagnetic", "kind_of_order_is_decided_in_this_method": false}, "notes_on_the_results": {"notes": ["By Löwdin's projections, Br1's p orbital along the axis of Vzz holds 1.68 electrons, and the two across it 1.92 each on average; Br2's p orbital along the axis of Vzz holds 1.67 electrons, and the two across it 1.90 each on average. These counts move charge from anions to cations, so they compare only between sites with like neighbours, and to about 0.03 electron. In our tests such counts followed large changes of a gradient, but not always those of about 10%.", "The remaining notes are on the crystal's structure and ground state.", "The magnetic order is undecided, since the lowest states are too close to rank with confidence. The spins lie 7.2 Å or more apart and hardly couple, so they would be paramagnetic at all but the lowest temperatures.", "The gap depends on the order: in r²SCAN+U+rVV10 and on the same k-points, another state, with opposed spins and no net moment, has a gap that is 0.14 eV wider."]}, "run_times": {"this_property": ["r²SCAN+U+rVV10 single point with electric field gradients (10 atoms, 200 k-points, spin-polarised): 27 s on 16 vCPUs (Intel Xeon).", "r²SCAN+U+rVV10 single point (10 atoms, 200 k-points, spin-polarised): 46 s on 16 vCPUs (Intel Xeon).", "Together these used 19 vCPU-minutes."]}}